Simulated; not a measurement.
{"property": "XPS core-level shifts at a defect", "host": "bulk 2H-WSe₂", "formula": "WSe2", "space_group": "P6_3/mmc", "defect": "O on a site of Se next to Ta on a site of W", "symbol": "O_Se–Ta_W(-1)", "charge": -1, "series": ["Core-level shifts of Ta in bulk 2H-WSe₂", "Core-level shifts of O in bulk 2H-WSe₂", "Core-level shifts of the host's atoms around a guest on a site of Se next to Ta on a site of W in bulk 2H-WSe₂"], "method": "Every value is calculated by DFT, and not measured, in the plane-wave PAW program VASP 6.6.1. The cell has 120 sites, on the measured lattice (Schutte et al., Journal of Solid State Chemistry, 1987, doi:10.1016/0022-4596(87)90057-0), with one mean-value k-point, a cutoff of 410 eV and the PAW files O, Se_GW, Ta_pv and W_sv. The start is the lowest state of this charge in an earlier search of many sites, shapes and spins, in r²SCAN and HSE06. Its relaxation is in the meta-GGA r²SCAN, as a closed shell. That state's bonds, charges and core levels are used to choose at most three atoms, within 5.5 Å of the defect. On that structure, r²SCAN, the screened hybrid HSE06 and the GGA PBEsol give each one's binding energy as the difference of two total energies (ΔSCF), without and with a whole core hole. Its electron leaves the cell, the valence electrons relax, and the atoms and the other core electrons are held. The hole has no spin, and there is no spin–orbit coupling. Such an energy holds a constant of the PAW file, so only its shift is given, from a reference in the same supercell. Our own code aligns each cell with the perfect one by its far atoms' core levels, and takes out the potential of a charged defect's images, as Kumagai and Oba's point charges (Phys. Rev. B 89, 195205) in the crystal's calculated static permittivity. Bader charges are from critic2, with the smooth valence density summed in the whole density's basins, so they can differ from all-electron ones. The warm-ups start from neutral atoms' density, which in a charged cell draws a harmless warning from VASP's mixer (BRMIX).", "definitions": "A positive shift is to a higher binding energy. It's that between two peaks of one sample, with one Fermi level, in the limit of few defects. A defect that moves the Fermi level also moves all the peaks together, which isn't counted. A charged defect's own potential is counted, with no screening by free carriers or by a nearby defect of the other sign. The initial-state part is from the Kohn–Sham core level in the ground state, and the screening part is the rest, which is negative where the electrons screen the hole better than at the reference. The final state is the one that an SCF with a closed shell reached, and there are no satellites, widths or intensities. Few atoms lie beside a dilute defect, so a shift doesn't show that its peak could be seen. A small v is a vacancy.", "lab_check": "This method missed its lab check, whose mark was a mean miss of 25%. On 36 shifts of a host's atom with one or two known bonds changed, r²SCAN's mean miss was 0.63 eV, or 56% of the measured shifts' mean size (59% in HSE06 and 52% in PBEsol). Of the 34 that were measured at 0.3 eV or more, it gave 33 the right sign and 1 almost no shift, but it gave the smaller shift of Si–H in silicon the wrong sign. All are lines of O, C, Si, Ge or As, so no metal's line was checked, and none was measured at a lone defect in a bulk crystal. They are of the same bond at a surface, at an interface or in a film, where its strain, screening and charge differ. Our shift was too large in 13 of the 14 where our defect was charged (mostly O–H), and too small in 15 of the 22 where it was neutral. On 6 shifts between two forms of a guest, mostly in heavily doped or implanted samples, r²SCAN's mean miss was 2.55 eV (89%), with every sign right. Most of that miss is from two shifts in SiO₂ between forms of opposite charge, which it made about 2.5 times too large.", "known_error": "In our tests in r²SCAN, a cell about twice as large moved 35 shifts at 16 charged defects by a mean 0.02 eV (1.5% of their mean size) and at most 0.08, and 12 shifts at 6 neutral ones by a mean 0.04 eV (6%) and at most 0.15, at a deep defect in silicon. A cutoff of 600 eV with harder PAW files for the light elements moved 20 shifts by a mean 0.01 eV (0.7%). Like atoms' core levels in the perfect cells differ by up to 0.04 eV, and mostly by under 0.01, so a shift of under 0.1 eV means little. Searching 61 defects again, with three times the random moves, found a lower state at 7 of their 183 stable charges (4%).", "notes": ["In our test on one pair of gas molecules, the frozen core of this PAW file for Ta made the Ta 4f shift 16% larger than all-electron ΔSCF's in PySCF."], "lines": [{"line": "Ta 4f", "atom": "Ta1", "which": "the defect's own Ta", "neighbours_in_r²SCAN": "1 O at 2.08 Å and 5 Se at 2.56 to 2.57 Å", "Bader_charge_in_r²SCAN_e": 1.69, "against": "the line of Ta_W(-1) in the same crystal", "shift_eV": {"r²SCAN": 0.28, "HSE06": 0.3, "PBEsol": 0.26}, "agreement_between_methods": "The three methods agree on the sign. They span 0.04 eV, or 14% of their mean size.", "parts_in_r²SCAN_eV": {"initial_state": 0.26, "screening": 0.02}, "alignment_and_images_included_in_r²SCAN_eV": -0.05, "reference_sites_in_r²SCAN": [{"neighbours": "6 Se at 2.56 Å and 2 W at 3.30 Å", "Bader_charge_e": 1.53}]}, {"line": "O 1s", "atom": "O2", "which": "the defect's own O", "neighbours_in_r²SCAN": "2 W at 2.07 Å and 1 Ta at 2.08 Å", "Bader_charge_in_r²SCAN_e": -1.14, "against": "the line of O_Se(0) in the same crystal", "shift_eV": {"r²SCAN": -0.56, "HSE06": -0.58, "PBEsol": -0.55}, "agreement_between_methods": "The three methods agree on the sign. They span 0.03 eV, or 5% of their mean size.", "parts_in_r²SCAN_eV": {"initial_state": -0.64, "screening": 0.08}, "alignment_and_images_included_in_r²SCAN_eV": -0.28, "reference_sites_in_r²SCAN": [{"neighbours": "3 W at 2.07 to 2.08 Å", "Bader_charge_e": -1.11}]}, {"line": "W 4f", "atom": "W4", "which": "the W whose bonds the defect changes most, or one of several such, which is on or near a site of its own, 2.1 Å from the nearest part of the defect", "neighbours_in_r²SCAN": "1 O at 2.07 Å and 5 Se at 2.52 to 2.54 Å", "Bader_charge_in_r²SCAN_e": 1.25, "against": "the line of W in the perfect crystal", "shift_eV": {"r²SCAN": -0.18, "HSE06": -0.18, "PBEsol": -0.17}, "agreement_between_methods": "The three methods agree on the sign. They span 0.01 eV, or 6% of their mean size.", "parts_in_r²SCAN_eV": {"initial_state": -0.17, "screening": -0.01}, "alignment_and_images_included_in_r²SCAN_eV": -0.33, "reference_sites_in_r²SCAN": [{"neighbours": "6 Se at 2.52 to 2.53 Å", "Bader_charge_e": 1.1}]}], "structure_in_r²SCAN": {"shape": "One Ta lies on a 6-fold site of W, with 1 O at 2.08 Å, 5 Se at 2.56 to 2.57 Å and 4 W at 3.10 to 3.28 Å. One O lies 0.67 Å from a 3-fold site of Se, with 2 W at 2.07 Å and 1 Ta at 2.08 Å. Those two atoms are 2.08 Å apart.", "largest_force_eV_per_Å": 0.02, "triplet_above_the_closed_shell_at_this_structure_and_k_point_eV": 1.27, "nearest_and_most_shifted_atoms": {"columns": "atom, x, y and z (Å from the defect's middle), Bader charge (e), and initial-state shift (eV; O 1s, Se 3d, Ta 4f and W 4f) from its own site in the perfect crystal, or for one of the defect's own atoms from its reference", "rows": ["Ta1 -0.782 -0.452 -0.515 +1.69 +0.26", "O2 0.783 0.452 0.516 -1.14 -0.64", "W3 2.322 -0.449 -0.540 +1.25 -0.17", "W4 0.770 2.237 -0.539 +1.25 -0.17", "Se5 -0.892 -2.413 -2.161 -0.64 -0.62", "Se6 -2.537 0.435 -2.160 -0.64 -0.62", "Se7 -2.479 0.445 1.195 -0.65 -0.66", "Se8 -0.855 -2.370 1.195 -0.65 -0.66", "Se9 0.782 0.453 -2.344 -0.61 -0.65", "Se10 2.358 3.218 1.177 -0.56 -0.35", "Se11 3.967 0.434 1.177 -0.56 -0.35", "Se12 2.366 -2.330 1.170 -0.57 -0.38", "Se13 -0.835 3.216 1.171 -0.57 -0.38", "W14 0.763 -3.344 -0.487 +1.07 -0.43", "W15 -2.516 2.336 -0.485 +1.07 -0.42", "W16 -2.529 -3.349 -0.469 +1.07 -0.44", "W17 -4.165 -0.516 -0.466 +1.07 -0.44"]}, "references": {"O_Se(0)": "One O lies 0.66 Å from a 3-fold site of Se, with 3 W at 2.07 to 2.08 Å.", "Ta_W(-1)": "One Ta lies on a 6-fold site of W, with 6 Se at 2.56 Å and 2 W at 3.30 Å."}, "primitive_cell_Å": ["3.2820 0.0000 0.0000", "-1.6410 2.8423 0.0000", "0.0000 0.0000 12.9600"], "supercell_matrix": [[0, -4, 0], [1, 0, 1], [-5, -3, 0]], "nearest_image_Å": 13.1}, "run_times": ["r²SCAN relaxation in VASP, with core levels and a triplet's single point, 3 runs (120 atoms): 467 to 1,758 s each on 16 vCPUs (AMD EPYC).", "r²SCAN relaxation of the perfect cell in VASP, with core levels (120 atoms): 370 s on 16 vCPUs (AMD EPYC).", "r²SCAN single point in VASP, and its Bader charges in critic2, 4 runs (120 atoms): 209 to 467 s each on 16 vCPUs (AMD EPYC).", "r²SCAN single points without a core hole and with each, in VASP, from a semilocal warm-up, 5 runs (120 atoms): 306 to 893 s each on 16 vCPUs (AMD EPYC, Intel Xeon).", "HSE06 single point without a core hole, in VASP, from a semilocal warm-up, 4 runs (120 atoms): 1,055 to 1,777 s each on 16 vCPUs (AMD EPYC, Intel Xeon).", "HSE06 single point with a core hole, in VASP, from a semilocal warm-up, 7 runs (120 atoms): 1,050 to 1,933 s each on 16 vCPUs (AMD EPYC, Intel Xeon).", "PBEsol single points without a core hole and with each, in VASP, from a semilocal warm-up, 5 runs (120 atoms): 198 to 709 s each on 16 vCPUs (AMD EPYC, Intel Xeon).", "PBEsol single point without a core hole, in VASP, from a semilocal warm-up (120 atoms): 175 s on 16 vCPUs (AMD EPYC)."]}